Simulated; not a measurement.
{"formula": "CaY2S4", "space_group": "Pnma", "property": "point defect", "of": {"defect": "N on S's site", "site": ["S", "4c", 0.4672, 0.25, 0.1173]}, "method": {"name": "r²SCAN supercell at one k-point, searched from several starting structures in PBEsol, corrected for its size, and set against HSE06's band edges", "program": "VASP 6.6.1, with our DFT code for the band edges and the permittivity, and pydefect 0.10.1 for the correction", "known_error": "Twenty-four acceptors' levels were 0.26 eV from measured ones on average, and mostly too deep, and localised holes were up to 0.8 eV too deep; formation energies were 0.5 eV off for Schottky and Frenkel pairs, nearly all in halides, and a like calculation of neutral oxygen vacancies was 0.8 eV off."}, "notes": ["N₂ is taken as no richer than at 1000 K and 1 bar, and all else is at 0 K.", "The remaining notes are on the crystal's structure and ground state.", "The gap in r²SCAN is typically 20 to 30% too narrow, by our tests."], "caution": "Some of these results are doubtful; see the notes after them.", "structure": {"cell": {"a": 12.997, "b": 3.898, "c": 13.133}, "sites": [["Ca", "4c", 0.1298, 0.25, 0.0819], ["Y", "4c", 0.3541, 0.25, 0.2967], ["Y", "4c", 0.3917, 0.25, 0.9168], ["S", "4c", 0.0288, 0.25, 0.8824], ["S", "4c", 0.2442, 0.25, 0.4744], ["S", "4c", 0.2821, 0.25, 0.737], ["S", "4c", 0.4672, 0.25, 0.1173]], "relaxed_in": "r²SCAN", "starting_structure": "a calculated one from the Materials Project"}, "values": {"host_band_gap_eV": 2.47, "stable_charges": null, "transition_levels": [{"charges": "+2/+1", "above_valence_band_eV": null, "below_conduction_band_eV": null}, {"charges": "+1/0", "above_valence_band_eV": null, "below_conduction_band_eV": null}, {"charges": "0/-1", "above_valence_band_eV": 0.55, "below_conduction_band_eV": 1.91, "kind": "hole localised at the defect"}], "formation_energy_with_fermi_level_at_valence_band_top_eV": {"+2": 1.92, "+1": null, "0": 2.33, "-1": 2.88}, "formation_energy_with_fermi_level_in_mid_gap_eV": 1.65, "growth_for_these_energies": {"favours_the_defect": "most", "chemical_potentials_from_elements_at_0_K_eV": {"N": -1.03, "S": -2.0}, "in_equilibrium_with": ["N₂ gas at 1000 K and 1 bar", "solid CaS from the Materials Project", "solid Y₄N₂S₃ from the Materials Project"]}, "unpaired_electrons": {"+2": 1, "+1": 0, "0": 1, "-1": 0}, "capture_of_a_carrier": {"charge_before": 0, "captures": "electron", "zero_phonon_line_eV": 1.91, "relaxation_energy_eV": 0.84, "mean_phonon_energy_meV": 28, "huang_rhys_factor": 30.2, "classical_barrier_to_nonradiative_capture_eV": 0.35, "emission_peak_if_radiative_eV": 1.08, "emission_width_at_300_K_eV": 0.51}}, "ground_state": {"method": "r²SCAN", "program": "our DFT code", "energy_above_hull_meV_per_atom": 0, "magnetic_order": "none"}, "notes_on_the_results": {"notes": ["Charges from +3 to −1 were calculated, in a supercell of 84 atoms whose images lie 11.7 Å apart. There, at one mean-value k-point, away from Γ, VASP relaxed 18 defect structures with PBEsol, and then, with r²SCAN, the best at each charge that the defect held. A relaxation stops, often at its first step in the second functional, once it is predicted to gain under 4 meV more in the first or 8 meV in the second, and that gain is counted. One that runs out of steps may have up to 50 meV left. The size correction (after Kumagai and Oba) uses a static permittivity of 14.3 to 15.5 by axis. Of three sites it is on the one that is lowest at a charge of −1, by 0.19 and 0.73 eV in PBEsol. Its other charges were started only there, and on another site its levels may differ. Of the four sites that S has, only three were calculated.", "Aligned by the mean electrostatic potential, HSE06's valence-band top lies 0.37 eV below r²SCAN's, and its conduction-band bottom 0.15 eV above r²SCAN's, whose gap is 1.94 eV with the supercell's settings. Unless it is said below, a deep level stays put while those edges move, so its depth changes by that edge's shift.", "The charges' crossing (+2/−1) lies 0.32 eV above the valence-band top. At the level (0/−1) the hole is localised on a pair of S that were 3.67 Å apart. Its energy is taken from the orbital that it empties, in the distorted cell with that orbital filled, since r²SCAN would spread it out, and moves with the valence-band top from r²SCAN to HSE06.", "At a charge of −1, it has 4 Y at 2.30 to 2.35 Å, where S had 4 Y at 2.71 to 2.81 Å. At a charge of +2, with one unpaired electron and 66% of the atoms' spin on one N, it has 1 S at 1.70 Å and 2 Y at 2.30 Å, where S had 4 Y at 2.71 to 2.81 Å (of which 2 Y are now 3.32 to 4.75 Å away), and lies 1.9 Å off the site. At a charge of 0 the defect has the localised hole. It is shared by two S, which close from 3.67 to 3.04 Å and hold 40% and 31% of its orbital.", "At a charge of +1 it or the atoms near it can rearrange, but the best such structure that was found misses being stable by 0.27 eV where it comes nearest: it has 1 S at 1.80 Å and 3 Y at 2.30 to 2.43 Å, where S had 4 Y at 2.71 to 2.81 Å (of which 1 Y is now 4.56 Å away), and lies 1.6 Å off the site.", "At a charge of 0 the defect can capture an electron from the conduction-band bottom, which frees 1.91 eV. The atoms then move, by 4.0 amu^½ Å in mass-weighted distance, and give 0.84 eV to phonons, so the emission peaks at 1.08 eV. Of that relaxation, 0.17 eV is the correction for the cell's size, mostly for the ions' polarisation beyond it. The motion and its forces are only those within the cell. By the forces that set off that motion, the phonons' mean energy is 28 meV, and so the Huang–Rhys factor is 30. That makes the band 0.36 eV wide at half its height in the cold, and 0.51 eV at 300 K. The two states' parabolas cross 0.35 eV up, which is the classical barrier to capture without light. Any error in HSE06's gap passes into these energies. Stiff modes rule the phonons' mean energy, so the Huang–Rhys factor is a lower bound. In our tests in GaN, this method's emission peaks were 0.15 to 0.9 eV too low.", "The closed shell at a charge of +1 came out unstable beside a stable open one, from whose structure it wasn't started. So a lower form or spin of it may have been missed, and its energy and levels aren't settled.", "These numbers aren't settled, and are only for information. The charges that came out stable are +2, 0 and −1. With the Fermi level at the valence-band top, the formation energy came out at 2.39 eV at a charge of +1. Counted from the valence-band top, the runs put the level (+2/0) at 0.20 eV.", "Only the nearest neighbours are listed, so longer bonds may be left out. HSE06 often makes so wide a gap too narrow, by a few tenths of an eV or, in the widest, by over 2 eV, so levels may lie further from one edge or both than is given, and one just inside the true gap may be missed. The edges' error also passes into the formation energies of charged states, and of those with a shallow or localised carrier.", "The remaining notes are on the crystal's structure and ground state.", "Learned potentials relaxed some other structures of this formula and put them higher, and DFT didn't calculate them, so one may still be lower."]}, "run_times": {"this_property": ["Our DFT code, r²SCAN single point (28 atoms, 20 k-points): 20 s on 4 vCPUs (AMD EPYC).", "Our DFT code, HSE06 single point (28 atoms, 24 k-points): 3.9 min on 32 vCPUs (AMD EPYC).", "Our DFT code, r²SCAN single point with band energies (28 atoms, 32 k-points, bands at 4 k-points): 10 s on 16 vCPUs (AMD EPYC).", "Our DFT code, r²SCAN DFPT Γ-point phonons, permittivity and Born charges with their ground state (28 atoms, 24 k-points, further k-points of its own for the field's response): 3.6 min on 16 vCPUs (AMD EPYC).", "pydefect, finite-size charge corrections, 26 runs: 2 to 5 s each on 4 vCPUs, summing to 65 s.", "Its runs, timed or not, include those on the perfect crystal, and any on an element, but not those behind its hull of competing phases."]}}